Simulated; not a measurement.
{"formula": "Zr2Pd4GaAl", "space_group": "P-3m1", "property": "plasma frequency and Fermi velocity", "method": {"name": "r²SCAN", "program": "The DFT code and BoltzTraP2 26.3.1", "known_error": "In our tests on 28 metals, its plasma frequencies missed the measured ones by 13% in the median and were mostly too high, most of all in the magnets Fe and FeSn, at 1.7 and 2.6 times the measured."}, "notes": ["BoltzTraP2 interpolated the bands from 1253 irreducible k-points. The sums over the Fermi surface are at 300 K, without spin–orbit coupling. The plasma frequency is Drude's, unscreened. All electrons are taken to have one mean free path λ, which isn't calculated. Correlations that make electrons heavier are left out."], "structure": {"cell": {"a": 4.288, "c": 8.571}, "sites": [["Zr", "2d", "1/3", "2/3", 0.2491], ["Pd", "2d", "1/3", "2/3", 0.5847], ["Pd", "2d", "1/3", "2/3", 0.913], ["Ga", "1a", 0, 0, 0], ["Al", "1b", 0, 0, 0.5]], "relaxed_in": "r²SCAN", "starting_structure": "a calculated one from the Open Quantum Materials Database"}, "values": {"plasma_frequency_eV": 4.55, "rms_fermi_velocity_1e5_m_per_s": 4.43, "resistivity_times_mean_free_path_1e-16_ohm_m2": 11.7, "lowest_plasma_frequency_eV": 3.52, "highest_plasma_frequency_eV": 4.99, "resistivity_times_mean_free_path_along_best_axis_1e-16_ohm_m2": 10.2, "resistivity_times_mean_free_path_along_worst_axis_1e-16_ohm_m2": 16.7}, "ground_state": {"method": "r²SCAN", "program": "dft", "energy_above_hull_meV_per_atom": 32, "magnetic_order": "none"}, "notes_on_the_results": {"notes": ["The plasma frequency is 4.99 eV in the ab plane and 3.52 along c, with a root mean square of 4.55. On their own k-mesh, these sums have 0.69 states per eV and atom at the Fermi level.", "The resistivity times λ is 10.2 × 10⁻¹⁶ Ω m² in the ab plane and 16.7 along c, with a harmonic mean of 11.7."]}, "run_times": {"this_property": ["r²SCAN single point with band energies (8 atoms, 405 k-points, bands at 69 k-points): 8 s on 4 vCPUs (AMD EPYC).", "r²SCAN single point with band energies, 6 runs (8 atoms, 405 k-points): from 10 s (bands at 192 k-points) to 22 s (bands at 1,253 k-points) on 16 vCPUs (AMD EPYC), summing to 73 s.", "BoltzTraP2, band interpolation and Boltzmann transport, 4 runs (8 atoms, 6 bands): from 7 s (192 irreducible k-points) to 17 s (1,253 irreducible k-points) on 4 vCPUs (AMD EPYC), summing to 40 s.", "Together these used 23 vCPU-minutes."]}}